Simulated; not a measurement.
{"formula": "RbH3P2O6", "space_group": "P-1", "property": "effective masses", "method": {"name": "r²SCAN without spin–orbit coupling or phonons, as the bare bands' conductivity masses, averaged over each edge's carriers at 300 K", "program": "The DFT code and BoltzTraP2 26.3.1", "known_error": "We have no test on bands as narrow as its holes', whose masses depend strongly on the functional, and whose real carriers often hop as small polarons, while in our tests the electrons' masses of 12 semiconductors were 8% off HSE06's."}, "notes": ["A carrier's mass is the harmonic mean over directions.", "The distance to the next band is the least at one k-point, among the states within 0.1 eV of the edge.", "Values are capped at 50 mₑ. A heavier mass is only rough, and the interpolation's noise can make it far too light.", "Coordinates of k are in the reciprocal axes of the conventional cell.", "The remaining notes are on the crystal's structure and ground state.", "The gap in r²SCAN is typically 20 to 30% too narrow, by our tests."], "structure": {"cell": {"a": 7.286, "b": 7.375, "c": 7.625, "alpha": 89.74, "beta": 64.16, "gamma": 62.88}, "sites": [["Rb", "2i", 0.0365, 0.3159, 0.2742], ["H", "2i", 0.1001, 0.8056, 0.2789], ["H", "2i", 0.3427, 0.2298, 0.8391], ["H", "2i", 0.4518, 0.7066, 0.6674], ["P", "2i", 0.3337, 0.0333, 0.63], ["P", "2i", 0.4657, 0.5672, 0.1461], ["O", "2i", 0.1326, 0.205, 0.6125], ["O", "2i", 0.2566, 0.8011, 0.2109], ["O", "2i", 0.3159, 0.4305, 0.8844], ["O", "2i", 0.3261, 0.8268, 0.6334], ["O", "2i", 0.3502, 0.0856, 0.8185], ["O", "2i", 0.3835, 0.447, 0.2943]], "relaxed_in": "r²SCAN", "starting_structure": "a calculated one from the Materials Project"}, "values": {"electron_mass_mₑ": 2.5, "electron_masses_by_direction_mₑ": {"at 14° from [1−11]": 1.6, "at 23° from a": 2.0, "at 16° from [1−1−1]": 8.8}, "electron_density_of_states_mass_mₑ": 3.4, "effective_density_of_conduction_states_at_300_K_per_cm3": 1.6e+20, "conduction_bottom_at": "Γ", "distance_to_the_next_conduction_band_eV": 0.11, "hole_mass_mₑ": 13, "hole_masses_by_direction_mₑ": {"at 3° from [011]": 5.0, "at 4° from [1−10]": "over 50", "at 11° from [10−1]": "over 50"}, "hole_density_of_states_mass_mₑ": 15, "effective_density_of_valence_states_at_300_K_per_cm3": 1.5e+21, "valence_top_at": "zone-boundary point k = (0, 0, 0.5)", "distance_to_the_next_valence_band_eV": 0.31}, "ground_state": {"method": "r²SCAN", "program": "dft", "energy_above_hull_meV_per_atom": 42, "magnetic_order": "none"}, "notes_on_the_results": {"notes": ["Holes, whose edge lies at the zone-boundary point k = (0, 0, 0.5): 5.05 mₑ at 3° from [011], 79 at 4° from [1−10] and 84 at 11° from [10−1], with a harmonic mean of 13.5. Their density-of-states mass, with all bands and valleys, is 15.5 mₑ. At the edge's own wavevector, the next band lies 0.38 eV lower. Among the states within 0.1 eV of the edge, that vertical distance falls to about 0.31 eV."]}, "run_times": {"this_property": ["r²SCAN single point with band energies, 5 runs (24 atoms, 36 k-points): from 12 s (bands at 92 k-points) to 23 s (bands at 320 k-points) on 16 vCPUs (AMD EPYC), summing to 90 s.", "r²SCAN single point with band energies (24 atoms, 36 k-points, bands at 1 k-point): 14 s on 4 vCPUs (AMD EPYC).", "BoltzTraP2, band interpolation and Boltzmann transport (24 atoms, 5 bands, 620 irreducible k-points): 6 s on 4 vCPUs (AMD EPYC).", "Together these used 25 vCPU-minutes."]}}